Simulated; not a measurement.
{"formula": "CaThGa3", "space_group": "Cmcm", "property": "Bader charges", "method": {"name": "r²SCAN, with Bader's analysis of the density", "program": "our DFT code", "known_error": "In our tests on over 100 crystals, our DFT code's and VASP's mean charges of an element differed by 0.01 e in the median, and by about 0.3 e at most, in perchlorates, where our DFT code's match a calculation with all the electrons."}, "notes": ["Sites are numbered by element in the order of the structure's list, and are given only where an element's atoms differ by 0.05 e or more.", "A Bader charge is not an oxidation state: in a salt it's usually smaller, and in an alloy it also counts how the atoms share the space.", "Our own script averages the atoms' charges, and gives any maximum of the density on a bond between two like atoms of a non-metal or metalloid to those atoms.", "Electrons between the atoms, as in an electride, count as an atom's unless the density has a maximum there.", "The values leave out spin–orbit coupling."], "values": {"mean_charges_e": {"Ca": 1.35, "Th": 1.58, "Ga": -0.98}, "charges_of_unlike_sites_e": {"Ga1": -1.24, "Ga2": -0.8, "Ga3": -0.89}, "mean_basin_volumes_Å3": {"Ca": 15.7, "Th": 25.5, "Ga": 25.7}}, "structure": {"cell": {"a": 4.309, "b": 26.084, "c": 4.212}, "sites": [["Ca", "4c", 0, 0.2034, 0.25], ["Th", "4c", 0, 0.9289, 0.25], ["Ga", "4c", 0, 0.3293, 0.25], ["Ga", "4c", 0, 0.5239, 0.25], ["Ga", "4c", 0, 0.6181, 0.25]], "relaxed_in": "r²SCAN", "starting_structure": "a calculated one from the Alexandria database"}, "ground_state": {"method": "r²SCAN", "program": "our DFT code", "energy_above_hull_meV_per_atom": 0, "magnetic_order": "none"}, "run_times": {"this_property": ["Our DFT code, r²SCAN single point with Bader charges (10 atoms, 384 k-points): 31 s on 4 vCPUs (AMD EPYC)."]}}